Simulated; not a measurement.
{"formula": "La4Ce3YN8", "space_group": "R-3m", "property": "Bader charges", "method": {"name": "r²SCAN, with Bader's analysis of the density", "program": "our DFT code", "known_error": "In our tests on over 100 crystals, our DFT code's and VASP's mean charges of an element differed by 0.01 e in the median, and by about 0.3 e at most, in perchlorates, where our DFT code's match a calculation with all the electrons."}, "notes": ["A Bader charge is not an oxidation state: in a salt it's usually smaller, and in an alloy it also counts how the atoms share the space.", "Our own script averages the atoms' charges, and gives any maximum of the density on a bond between two like atoms of a non-metal or metalloid to those atoms.", "Electrons between the atoms, as in an electride, count as an atom's unless the density has a maximum there.", "The remaining notes are on the crystal's structure and ground state.", "r²SCAN leaves the 4f electron of trivalent Ce at the Fermi level, which can make an insulator a metal. A partly filled 4f shell has several states in r²SCAN, and a calculation can end in one that is up to 0.1 eV per atom above the lowest.", "r²SCAN can give a metal moments that are too large, or that the real one lacks, and can choose the wrong order."], "caution": "The crystal's structure or ground state is in some doubt; see the notes after the results.", "structure": {"cell": {"a": 7.268, "c": 17.936}, "sites": [["La", "3a", 0, 0, 0], ["La", "9e", 0.5, 0, 0], ["Ce", "9d", 0.5, 0, 0.5], ["Y", "3b", 0, 0, 0.5], ["N", "6c", 0, 0, 0.2437], ["N", "18h", 0.1668, 0.8332, 0.0896]], "relaxed_in": "r²SCAN", "starting_structure": "a calculated one from the Alexandria database"}, "values": {"mean_charges_e": {"La": 1.71, "Ce": 1.87, "Y": 1.95, "N": -1.8}, "mean_basin_volumes_Å3": {"La": 19.9, "Ce": 17.8, "Y": 13.9, "N": 15.8}}, "ground_state": {"method": "r²SCAN", "program": "our DFT code", "energy_above_hull_meV_per_atom": 13, "magnetic_order": "ferromagnetic", "kind_of_order_is_decided_in_this_method": false}, "notes_on_the_results": {"notes": ["The remaining notes are on the crystal's structure and ground state.", "The magnetic order is undecided, since the lowest states are too close to rank with confidence."]}, "run_times": {"this_property": ["Our DFT code, r²SCAN single point with Bader charges (16 atoms, 1,024 k-points, spin-polarised): 3.4 min on 16 vCPUs (Intel Xeon)."]}}